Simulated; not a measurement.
{"formula": "La2Pt4Al3Sn", "space_group": "P-4m2", "property": "relaxed structure and formation energy", "method": {"name": "r²SCAN", "program": "our DFT code", "known_error": "On alloys and other crystals with few anions or none in our tests, it missed measured formation enthalpies by 0.05 eV per atom and volumes by 1.5% on average. Its competing phases and elements may have used any of our builds. Put on one zero, their energies agreed within 0.13 meV per atom in nine of ten, but about one magnetic run in fifty ended in another state."}, "notes": ["A learned potential took the relaxation's first steps, and DFT finished it. No distortion of lower symmetry was looked for, except any that an order of spins or orbitals brings, so the crystal may be unstable against one.", "The values with spin–orbit coupling rest on a further run, with no atom moved. All the others leave it out. In our tests on six compounds, our DFT code and VASP differed by 0.01 eV per atom on average in the coupling's effect on the formation energy.", "The hull is built from a list of measured and predicted phases of these elements, in the same method. Most of those were relaxed by a learned potential and then loosely by DFT, which in a few left the potential's cell as it was.", "In our tests the cohesive energies of 22 transition metals missed by 0.4 eV per atom on average, and a compound carries its elements' errors in proportion.", "The states at the Fermi level are averaged over about 0.1 eV.", "A label such as Pt1 counts that element's sites, in the structure's order.", "The formation energy is relative to double hcp La, fcc Pt, fcc Al and grey Sn.", "Our list of phases has no other structure of this formula, so none was compared.", "r²SCAN puts grey tin, the reference for Sn, about 0.1 eV per atom too far below white tin, the metal (against the real difference in Mehl et al., arXiv:2010.07168). So a metal's formation energy can be about 0.1 eV too high for each Sn atom, as our fit to measured intermetallics also finds, with a wide scatter. That changes its energy above the hull only where elemental Sn is a competing phase."], "values": {"formation_energy_eV_per_atom": -1.148, "energy_above_hull_meV_per_atom": 25, "cohesive_energy_eV_per_atom": 5.61, "band_gap_eV": 0.0, "states_at_fermi_level_per_eV_per_atom": 0.52, "unenhanced_sommerfeld_coefficient_mJ_per_K2_per_mol_of_atoms": 1.23, "density_g_per_cm3": 10.3, "volume_Å3_per_atom": 20.27, "magnetic_order": "none", "formation_energy_with_spin_orbit_eV_per_atom": -1.129, "band_gap_with_spin_orbit_eV": 0.0, "states_at_fermi_level_with_spin_orbit_per_eV_per_atom": 0.55, "dimensions_of_bonding": 3, "is_polar": false, "nearest_neighbours_Å": {"Pt–Al": 2.48, "Pt–Sn": 2.66, "La–Pt": 3.34}, "neighbours": {"La": "8 Pt (4 at 3.34 and 4 at 3.36 Å), 6 Al (4 at 3.39 and 2 at 3.45 Å) and 2 Sn at 3.45 Å", "Pt1 and Pt2": "4 Al at 2.53 Å, 4 Pt at 3.13 Å and 4 La at 3.36 Å", "Pt3": "3 Al (1 at 2.48 and 2 at 2.66 Å), 2 Sn at 2.66 Å and 4 La at 3.34 Å", "Al1": "4 Pt at 2.66 Å, 4 Sn at 3.13 Å and 4 La at 3.45 Å [distorted cuboctahedron]", "Al2": "5 Pt (1 at 2.48 and 4 at 2.53 Å) and 4 La at 3.39 Å", "Sn": "4 Pt at 2.66 Å, 4 Al at 3.13 Å and 4 La at 3.45 Å [distorted cuboctahedron]"}, "shortest_distances_of_other_pairs_Å": {"Al–Al": 3.97}, "lowest_mixture_of_other_formulas": [{"formula": "LaPt2Al2", "space_group": "I4/mmm", "share_of_atoms": 0.5, "formation_energy_eV_per_atom": -1.206, "structure_is_from": "Alexandria"}, {"formula": "LaPtSn", "space_group": "P-62m", "share_of_atoms": 0.3, "formation_energy_eV_per_atom": -1.159, "structure_is_from": "the Materials Project"}, {"formula": "PtAl", "space_group": "P2_13", "share_of_atoms": 0.2, "formation_energy_eV_per_atom": -1.11, "structure_is_from": "the Materials Project"}], "energy_above_that_mixture_meV_per_atom": 25}, "structure": {"cell": {"a": 4.43, "c": 10.33}, "sites": [["La", "2g", 0, 0.5, 0.2445], ["Pt", "1a", 0, 0, 0], ["Pt", "1b", 0.5, 0.5, 0], ["Pt", "2g", 0, 0.5, 0.642], ["Al", "1c", 0.5, 0.5, 0.5], ["Al", "2g", 0, 0.5, 0.8817], ["Sn", "1d", 0, 0, 0.5]], "relaxed_in": "r²SCAN", "before_relaxation": {"source": "a calculated one from the Alexandria database", "space_group": "P-4m2", "cell": {"a": 4.409, "c": 10.534}, "sites": [["La", "2g", 0, 0.5, 0.2465], ["Pt", "1a", 0, 0, 0], ["Pt", "1b", 0.5, 0.5, 0], ["Pt", "2g", 0, 0.5, 0.6438], ["Al", "1c", 0.5, 0.5, 0.5], ["Al", "2g", 0, 0.5, 0.8796], ["Sn", "1d", 0, 0, 0.5]]}}, "notes_on_the_results": {"notes": ["No lower state came from starting with parallel or opposed spins."]}, "run_times": {"relaxation_and_ground_state": ["The learned potential PET-MAD, first guess at the structure, which DFT may not use (10 atoms): 16 s on 4 vCPUs (AMD EPYC).", "Our DFT code, r²SCAN single point, 9 runs (10 atoms): from 13 s (192 k-points, light settings) to 28 s (192 k-points, spin-polarised, light settings) on 4 vCPUs (AMD EPYC), summing to 3.0 min.", "Our DFT code, r²SCAN single point, 3 runs (20 atoms, spin-polarised, light settings): from 20 s (98 k-points) to 27 s (128 k-points) on 16 vCPUs (AMD EPYC), summing to 70 s.", "Our DFT code, r²SCAN relaxation, 2 runs (10 atoms): 14 s (196 k-points, 6 steps) and 18 s (432 k-points, 5 steps) on 16 vCPUs (AMD EPYC).", "Our DFT code, r²SCAN single point with band energies (10 atoms, 256 k-points, bands at 115 k-points): 13 s on 16 vCPUs (AMD EPYC).", "Our DFT code, r²SCAN single point with density of states (10 atoms, 147 k-points, 1,176-point k-mesh for the density of states): 11 s on 16 vCPUs (AMD EPYC).", "Our DFT code, r²SCAN+SOC single point with density of states (10 atoms, 147 k-points, 1,176-point k-mesh for the density of states): 33 s on 16 vCPUs (AMD EPYC).", "Together these used 56 vCPU-minutes."]}}